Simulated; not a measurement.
{"material": "amorphous Si₄₄Al₂₇B₂₁P₈ oxide", "family": "silicate glasses and oxynitrides", "design": {"base": "Si", "second": "Al", "second_percent": 27, "third": "B", "third_percent": 21, "fourth": "P", "fourth_percent": 8, "nitrogen": 0}, "nominal_atomic_percent": {"Al": 9.64, "B": 7.5, "O": 64.29, "P": 2.86, "Si": 15.71}, "method": "One cell of this glass, which learned potentials quenched from the melt and DFT then relaxed. One cell's values scatter about the glass's. Springs kept the hot anions from pairing. So fast a quench leaves more disorder than a real glass has, and the composition may really crystallise or unmix. VASP then calculated the cells in r²SCAN+rVV10 at one k-point, without spin. A cell counts as relaxed if no force is over 0.15 eV/Å. A learned potential proposes how the ions follow a strain or a field, and directions in which it slides are pinned. That can leave one cell's modulus a fifth too high. The moduli are Voigt's averages, an upper bound. Neighbours are counted within 1.32 times the cation's usual distance to its three nearest anions, and their means are over the cations. The mean bond length averages each kind of bond's median. The formation energy is from the elements' crystals and molecules, whose runs had their own cutoff and k-meshes, with no correction. The electrons' responses are plain r²SCAN's. The spectrum is of independent electrons on a finer mesh, with the empty bands raised by HSE06's shift. Tauc's line is fitted where α is 30,000 to 200,000 per cm, and no gap is given where it ends well below the cells' lowest transitions. The index is at 633 nm, from ε∞ in a finite field, with that spectrum's dispersion.", "check_against_measurements": {"summary": "Against measurements on dense films and bulk glasses of oxides and oxynitrides, this method's mean error, and its root-mean-square error in a change, were: density 1% low and 5% (45 cases); Young's modulus 18% low and 21% (29 cases); index 1% high and 3% (34 cases); dielectric constant κ 3% low and 37% (76 cases); Tauc gap 13% low and 23% (31 cases, and 1 with no value). Over amorphous materials of all sorts, they were 1% high and 2% for 50 bond lengths, and 1% high and 13% for 53 coordination numbers. No formation energy or thermal conductivity was compared.", "properties": {"density": {"bar": "met", "least_change_taken_as_resolved": "12%"}, "Young's modulus": {"bar": "missed, with an error in a change of 21% (23% among films), against a bar of 11% and 64% for predicting no change", "least_change_taken_as_resolved": "26%"}, "refractive index": {"bar": "missed, with an error in a change of 4.1% among films, against a bar of 3.5% and 19% for predicting no change", "least_change_taken_as_resolved": "7%"}, "dielectric constant κ": {"bar": "missed, with an error in a change of 37% (45% among films), against a bar of 15% and 90% for predicting no change", "least_change_taken_as_resolved": "57%"}, "Tauc gap": {"bar": "missed, with an error in a change of 23%, against a bar of 9% and 39% for predicting no change", "least_change_taken_as_resolved": "26%"}, "mean bond length": {"bar": "missed, with an error in a change of 2.7% among films, against a bar of 2% and 22% for predicting no change", "least_change_taken_as_resolved": "4%"}, "mean coordination number": {"bar": "missed, with an error in a change of 13% (15% among films), against a bar of 10% and 69% for predicting no change", "least_change_taken_as_resolved": "17%"}}}, "caution": "Some of these results are doubtful; see the notes after them.", "atoms_in_the_cell": {"Al": 9, "B": 8, "O": 65, "P": 3, "Si": 16}, "density_g_per_cm3": 2.31, "youngs_modulus_gpa": 62.701, "mean_coordination": 3.778, "mean_bond_length_angstrom": 1.609, "formation_energy_ev_per_atom": -2.869, "bulk_modulus_gpa": 36.571, "shear_modulus_gpa": 25.819, "failures": [], "structure_from_the_learned_potential": {"cubic_cell_side_angstrom": 11.133, "positions_angstrom": {"Al": [[3.28, 4.385, 1.415], [3.901, 6.924, 6.66], [9.965, 8.547, 2.747], [7.16, 2.181, 4.032], [2.1, 11.114, 10.599], [6.334, 10.63, 0.475], [10.571, 0.874, 11.002], [0.892, 9.211, 5.078], [2.335, 2.732, 10.55]], "B": [[10.308, 0.194, 5.284], [2.227, 2.219, 2.224], [6.398, 6.995, 4.105], [4.87, 9.527, 6.601], [3.14, 10.49, 4.135], [0.247, 2.001, 3.836], [9.875, 3.121, 9.534], [5.386, 3.318, 10.939]], "O": [[8.201, 9.505, 6.81], [10.748, 3.165, 4.013], [6.335, 3.969, 0.542], [3.356, 1.261, 10.036], [0.643, 6.265, 8.43], [3.487, 1.672, 1.996], [3.019, 5.935, 0.795], [2.704, 9.654, 9.912], [5.743, 2.416, 10.018], [7.804, 0.397, 0.795], [9.147, 10.009, 2.3], [1.531, 1.927, 3.299], [10.018, 1.096, 1.524], [3.03, 9.822, 2.949], [9.572, 7.928, 4.293], [3.046, 6.947, 3.231], [4.042, 3.556, 0.048], [1.924, 3.175, 1.253], [7.34, 6.65, 4.985], [10.69, 10.324, 10.525], [5.238, 11.089, 1.831], [0.523, 9.178, 3.21], [6.883, 7.669, 8.136], [4.311, 9.772, 7.843], [3.59, 4.526, 3.169], [6.457, 8.048, 3.254], [6.809, 9.003, 0.748], [9.814, 10.962, 8.273], [9.921, 7.38, 1.478], [5.328, 6.068, 3.985], [10.295, 4.189, 8.987], [6.552, 6.407, 1.34], [4.885, 6.023, 7.733], [6.416, 1.872, 5.566], [8.127, 0.91, 3.244], [9.129, 7.067, 6.806], [4.9, 1.316, 7.826], [10.742, 10.146, 5.73], [6.394, 5.788, 9.887], [4.722, 7.844, 9.627], [9.159, 8.523, 9.069], [2.385, 10.173, 5.178], [7.353, 0.668, 7.68], [5.556, 10.965, 10.106], [0.474, 8.94, 8.442], [9.526, 2.06, 10.084], [9.996, 4.861, 2.241], [1.023, 1.445, 10.466], [2.744, 7.718, 7.956], [1.698, 4.096, 9.678], [9.654, 5.362, 4.85], [8.615, 5.383, 0.112], [4.08, 0.418, 4.091], [9.214, 0.766, 5.883], [10.961, 0.79, 4.246], [0.008, 5.645, 11.018], [5.603, 10.545, 6.071], [3.313, 5.805, 5.402], [1.548, 10.828, 1.115], [4.674, 8.328, 5.982], [4.517, 8.054, 1.401], [5.648, 2.11, 3.049], [8.099, 3.592, 3.706], [1.005, 7.766, 6.096], [1.884, 8.227, 1.234]], "P": [[4.677, 0.995, 2.77], [3.812, 5.818, 3.97], [8.758, 0.317, 2.002]], "Si": [[6.107, 7.927, 1.656], [9.925, 5.87, 0.973], [0.486, 5.125, 9.568], [9.561, 4.232, 3.686], [4.918, 1.131, 9.433], [8.655, 11.028, 7.146], [1.685, 9.583, 2.094], [3.635, 8.824, 8.943], [8.964, 6.778, 5.206], [1.073, 7.653, 7.69], [10.316, 9.664, 9.115], [3.134, 7.297, 1.584], [8.335, 8.164, 7.703], [5.73, 6.801, 8.842], [7.011, 5.399, 0.186], [6.029, 0.86, 6.729]]}}, "structure_relaxed_by_dft": {"cubic_cell_side_angstrom": 11.118, "positions_angstrom": {"Al": [[3.254, 4.379, 1.406], [3.879, 6.906, 6.645], [9.957, 8.543, 2.754], [7.159, 2.178, 4.018], [2.108, 11.112, 10.584], [6.336, 10.617, 0.472], [10.558, 0.879, 10.994], [0.9, 9.204, 5.074], [2.336, 2.729, 10.519]], "B": [[10.287, 0.184, 5.284], [2.226, 2.201, 2.211], [6.377, 7.001, 4.106], [4.868, 9.5, 6.573], [3.15, 10.479, 4.132], [0.254, 1.991, 3.834], [9.852, 3.125, 9.522], [5.381, 3.315, 10.925]], "O": [[8.178, 9.479, 6.814], [10.757, 3.165, 4.018], [6.328, 3.953, 0.561], [3.356, 1.263, 10.014], [0.64, 6.269, 8.422], [3.493, 1.665, 1.983], [3.009, 5.927, 0.777], [2.703, 9.653, 9.897], [5.736, 2.428, 9.984], [7.805, 0.399, 0.798], [9.153, 10.005, 2.3], [1.534, 1.906, 3.287], [10.01, 1.107, 1.535], [3.035, 9.81, 2.942], [9.551, 7.922, 4.293], [3.029, 6.941, 3.214], [4.035, 3.549, 0.052], [1.915, 3.159, 1.242], [7.323, 6.643, 4.981], [10.661, 10.309, 10.533], [5.239, 11.07, 1.82], [0.529, 9.169, 3.212], [6.863, 7.643, 8.141], [4.33, 9.736, 7.831], [3.578, 4.526, 3.153], [6.434, 8.058, 3.255], [6.812, 8.99, 0.738], [9.787, 10.944, 8.276], [9.902, 7.374, 1.486], [5.301, 6.077, 3.979], [10.284, 4.19, 8.978], [6.551, 6.401, 1.353], [4.863, 6.007, 7.722], [6.413, 1.876, 5.553], [8.118, 0.903, 3.243], [9.113, 7.046, 6.809], [4.877, 1.312, 7.801], [10.73, 10.124, 5.737], [6.372, 5.759, 9.888], [4.703, 7.817, 9.631], [9.142, 8.5, 9.072], [2.395, 10.164, 5.178], [7.325, 0.657, 7.677], [5.558, 10.956, 10.09], [0.469, 8.937, 8.432], [9.512, 2.071, 10.091], [10.013, 4.85, 2.237], [1.02, 1.447, 10.444], [2.738, 7.714, 7.942], [1.705, 4.099, 9.655], [9.646, 5.358, 4.842], [8.605, 5.368, 0.12], [4.09, 0.426, 4.072], [9.184, 0.751, 5.877], [10.944, 0.784, 4.25], [0.012, 5.642, 11.004], [5.595, 10.528, 6.046], [3.286, 5.801, 5.382], [1.553, 10.836, 1.116], [4.659, 8.302, 5.95], [4.511, 8.046, 1.387], [5.654, 2.105, 3.033], [8.106, 3.581, 3.69], [1.005, 7.755, 6.08], [1.877, 8.23, 1.221]], "P": [[4.683, 0.997, 2.75], [3.793, 5.816, 3.956], [8.756, 0.321, 2.003]], "Si": [[6.101, 7.924, 1.653], [9.916, 5.865, 0.975], [0.49, 5.125, 9.553], [9.569, 4.224, 3.681], [4.918, 1.134, 9.41], [8.63, 11.003, 7.147], [1.686, 9.582, 2.09], [3.632, 8.809, 8.937], [8.947, 6.768, 5.206], [1.069, 7.652, 7.677], [10.296, 9.647, 9.122], [3.124, 7.292, 1.564], [8.313, 8.138, 7.709], [5.706, 6.772, 8.842], [7.0, 5.384, 0.201], [6.013, 0.859, 6.709]]}}, "notes_on_the_results": {"known_limit": "Over the 6 cells of amorphous Si₄₄Al₂₇B₂₁P₈ oxide, 3 of the 45 B atoms have only two neighbours. The learned potential's fast quench often leaves such atoms, so boron's coordination here, and the properties that depend on it, needn't be a real glass's."}, "run_times": ["melt and quench on the learned potential PET-MAD-S 1.6 (with VASP's single points, to correct its pressure), 6 runs (98 to 101 atoms): 3,037 to 4,593 s each on 4 vCPUs (Intel Xeon).", "r²SCAN+rVV10 relaxation in VASP, 6 runs (98 to 101 atoms): 201 to 976 s each on 16 vCPUs (AMD EPYC, Intel Xeon).", "r²SCAN response to a field in VASP, 4 runs (98 to 101 atoms): 621 to 1,449 s each on 16 vCPUs (AMD EPYC, Intel Xeon).", "r²SCAN response to a field in VASP (again, by damped steps, as the Born charges had missed their sum rule) (101 atoms): 2,565 s on 16 vCPUs (AMD EPYC).", "r²SCAN+rVV10 force constants in VASP, 4 runs (98 to 101 atoms): 587 to 829 s each on 16 vCPUs (AMD EPYC, Intel Xeon).", "r²SCAN+rVV10 elastic constants in VASP, 6 runs (98 to 101 atoms): 579 to 1,985 s each on 16 vCPUs (AMD EPYC, Intel Xeon).", "HSE06 levels in VASP, 4 runs (98 to 101 atoms): 108 to 122 s each on 16 vCPUs (AMD EPYC).", "r²SCAN optical spectrum in VASP, 4 runs (98 to 101 atoms): 397 to 816 s each on 16 vCPUs (AMD EPYC, Intel Xeon)."]}